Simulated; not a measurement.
{"formula": "Rb2AuH", "space_group": "Cmcm", "property": "band gap", "method": {"name": "HSE06, without phonons or spin–orbit coupling, but for the values that name the coupling", "program": "our DFT code", "known_error": "In our tests on 27 semiconductors to which it gave under 1 eV, HSE06 missed the measured gap by 0.2 eV on average."}, "notes": ["HSE06's band edges were sought on its k-mesh, at points where the ground state's bands lie at or near their edges, and where its own levels pointed to a narrower gap. So a place that symmetry doesn't fix is usually taken from those bands, and is only rough.", "The change that spin–orbit coupling makes to the gap is from HSE06 made self-consistent with it.", "In our tests on 16 gaps under 4 eV, HSE06 with the coupling was 0.2 eV narrower than measured on average, and it can be 1 eV narrower in an ionic crystal.", "Coordinates of k are in the reciprocal axes of the conventional cell."], "structure": {"cell": {"a": 4.561, "b": 24.246, "c": 4.61}, "sites": [["Rb", "4c", 0, 0.074, 0.25], ["Rb", "4c", 0, 0.3108, 0.25], ["Au", "4c", 0, 0.4643, 0.25], ["H", "4c", 0, 0.1926, 0.25]], "relaxed_in": "r²SCAN+rVV10", "starting_structure": "a calculated one from the Alexandria database"}, "values": {"band_gap_eV": 0.57, "gap_type": "direct", "valence_top_at": "near k = (0.51, 0, 0)", "conduction_bottom_at": "near k = (0.51, 0, 0)", "least_direct_gap_eV": 0.57, "band_gap_with_spin_orbit_eV": 0.62, "least_direct_gap_with_spin_orbit_eV": 0.62}, "ground_state": {"method": "r²SCAN+rVV10", "program": "our DFT code", "energy_above_hull_meV_per_atom": 30, "band_gap_eV": 0.53, "band_gap_with_spin_orbit_eV": 0.56, "magnetic_order": "none"}, "repeats": [{"of": "relaxation and ground state", "report": ["VASP relaxed Rb₂AuH again in r²SCAN+rVV10, from our DFT code's structure but with its own starting spins, with VASP's own PAW files and energies of the elements. Our DFT code's values are in brackets.", "It has space group Cmcm, with a = 4.563 Å (4.561 Å), b = 24.271 Å (24.246 Å), c = 4.618 Å (4.610 Å), and no atom shifted by more than 0.006 Å within the cell.", "Formation energy: −0.246 eV per atom (−0.240).", "Volume: 31.97 Å³ per atom (31.86).", "Gap in HSE06: 0.59 eV (0.57).", "Gap in r²SCAN+rVV10: 0.55 eV (0.53).", "For the gap, VASP ran HSE06 on a coarse k-mesh. Its gap is corrected by the change in our DFT code's from that mesh to the ground state's, which is under 0.01 eV."], "run_times": {"this_calculation": ["The learned potential PET-OMat, finite-difference Hessian to precondition DFT's relaxation (8 atoms): 11 s on 4 vCPUs (AMD EPYC)."]}}], "run_times": {"this_property": ["Our DFT code, HSE06 single point with band energies, 2 runs (8 atoms): 9 s (20 k-points, bands at 1 k-point) and 19 s (72 k-points, bands at 3 k-points) on 16 vCPUs (Intel Xeon).", "Our DFT code, HSE06+SOC single point with band energies (8 atoms, 20 k-points, bands at 1 k-point): 39 s on 16 vCPUs (Intel Xeon).", "Together these used 18 vCPU-minutes."]}}